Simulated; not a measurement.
{"formula": "In2ZrI4Cl2", "space_group": "C2/m", "property": "band gap", "method": {"name": "HSE06, without phonons or spin–orbit coupling, but for the values that name the coupling", "program": "dft", "known_error": "In our tests on 31 oxides and halides of Zn, Cd, Ga, In, Ge, Sn or Sb, HSE06's gap was nearly always narrower than the measured one, by 0.55 eV on average."}, "notes": ["HSE06's band edges were sought on its k-mesh, at points where the ground state's bands lie at or near their edges, and where its own levels pointed to a narrower gap. So a place that symmetry doesn't fix is usually taken from those bands, and is only rough.", "The change that spin–orbit coupling makes to the gap is from HSE06 made self-consistent with it.", "Coordinates of k are in the reciprocal axes of the conventional cell."], "caution": "The crystal's structure or ground state is in some doubt; see the notes after the results.", "structure": {"cell": {"a": 12.522, "b": 8.043, "c": 6.285, "beta": 96.97}, "sites": [["In", "4i", 0.3274, 0, 0.7689], ["Zr", "2a", 0, 0, 0], ["I", "8j", 0.1085, 0.2542, 0.784], ["Cl", "4i", 0.1464, 0, 0.2891]], "relaxed_in": "r²SCAN+rVV10", "starting_structure": "a calculated one from the Alexandria database"}, "values": {"band_gap_eV": 2.23, "gap_type": "indirect", "valence_top_at": "zone-boundary point k = (0.5, 0.5, −0.5)", "conduction_bottom_at": "Γ", "least_direct_gap_eV": 2.67, "least_direct_gap_at": "near k = (0.19, 0, −0.34)", "band_gap_with_spin_orbit_eV": 2.15, "least_direct_gap_with_spin_orbit_eV": 2.52}, "ground_state": {"method": "r²SCAN+rVV10", "program": "dft", "energy_above_hull_meV_per_atom": 28, "band_gap_eV": 1.76, "band_gap_with_spin_orbit_eV": 1.69, "magnetic_order": "none"}, "notes_on_the_results": {"notes": ["The remaining notes are on the crystal's structure and ground state.", "The crystal's relaxation moved far from the starting structure."]}, "run_times": {"this_property": ["HSE06 single point with band energies, 2 runs (9 atoms): 11 s (12 k-points, bands at 2 k-points) and 22 s (36 k-points, bands at 6 k-points) on 16 vCPUs (Intel Xeon).", "HSE06+SOC single point with band energies (9 atoms, 12 k-points, bands at 2 k-points): 1.7 min on 16 vCPUs (Intel Xeon).", "Together these used 36 vCPU-minutes."]}}